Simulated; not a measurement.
{"formula": "Cs2LiLaI6", "space_group": "P-3m1", "property": "refractive index and optical absorption", "method": {"name": "r²SCAN+rVV10 by independent particles, moved to HSE06's gap, without excitons, local fields, phonons or spin–orbit coupling", "program": "dft", "known_error": "In our tests on 54 crystals with direct gaps over 1.2 eV, it missed the refractive index measured below the gap by 3% on average, while Abbe numbers were about a quarter too high, and absorption near the edge was often only half the measured."}, "notes": ["If p, d or f levels of I form a band edge, spin–orbit coupling mixes them, which can brighten a weak or forbidden transition, though not one that parity forbids, and can shrink the spread between polarisations. r²SCAN+rVV10 misplaces the f levels of La, so the transitions from or to them are unreliable.", "The onsets share the error of HSE06's gap. In our tests on 150 semiconductors to which it gave 1 to 4 eV, HSE06 missed the measured gap by 0.3 eV on average, and was up to about 1 eV too narrow in ionic ones.", "The remaining notes are on the crystal's structure and ground state.", "The gap of a halide in r²SCAN+rVV10 is typically 25 to 35% too narrow, by our tests.", "With spin–orbit coupling a gap in r²SCAN+rVV10 is usually too narrow, so it needn't be nearer the real one than the gap without."], "caution": "Some of these results are doubtful; see the notes after them.", "values": {"refractive_index_at_long_wavelengths": 1.95, "electronic_permittivity": 3.8, "refractive_index_at_589_nm": 2.02, "refractive_index_at_589_nm_by_polarisation": {"across c": 2.02, "along c": 2.03}, "birefringence_at_long_wavelengths": 0.014, "birefringence_at_589_nm": 0.016, "abbe_number": 18, "onset_of_direct_absorption_at_1_per_μm_eV": 4.17, "onset_above_band_gap_eV": 0.25, "onset_of_direct_absorption_at_10_per_μm_eV": 4.31, "direct_absorption_at_589_nm_per_μm": 0, "efficiency_of_an_ideal_solar_cell_0.5_μm_thick_by_direct_absorption_percent": 0.0}, "structure": {"cell": {"a": 8.365, "c": 7.212}, "sites": [["Cs", "2d", "1/3", "2/3", 0.2494], ["Li", "1a", 0, 0, 0], ["La", "1b", 0, 0, 0.5], ["I", "6i", 0.1715, 0.8285, 0.7642]], "relaxed_in": "r²SCAN+rVV10", "starting_structure": "a calculated one from the Alexandria database"}, "ground_state": {"method": "r²SCAN+rVV10", "program": "dft", "energy_above_hull_meV_per_atom": 13, "magnetic_order": "none"}, "notes_on_the_results": {"notes": ["Every transition is moved up by 0.47 eV, which makes the least direct gap 3.92 eV, as in HSE06. That is also its band gap.", "The transition across r²SCAN+rVV10's least direct gap, at Γ, is forbidden or nearly so: its Kane energy 2|p|²/m is under 0.01 eV. The first transition at that point whose mean Kane energy is 1 eV or more lies 0.51 eV higher.", "Some polarisation reaches 1 per μm at 4.16 eV, and at 4.25 eV all of them do, a spread of 0.10 eV. By axis, it is first reached at 4.16 eV across c and 4.25 eV along c.", "Up to 11 eV, the mean ε₂, smoothed by 0.1 eV, has peaks of 4.6 at 4.8 eV and 6.0 at 7.4 eV.", "Spin–orbit coupling, which is left out, narrows the least direct gap by 0.14 eV, and may move the onsets by as much."]}, "run_times": {"this_property": ["HSE06 single point with band energies (10 atoms, 18 k-points, bands at 2 k-points): 30 s on 16 vCPUs (Intel Xeon).", "r²SCAN+rVV10 single point with independent-particle optics (10 atoms, 48 k-points, 152 bands, k·p interpolation between the k-points): 92 s on 4 vCPUs (Intel Xeon).", "r²SCAN+rVV10 single point with independent-particle optics (10 atoms, 48 k-points, 1 k-point for the optics, 40 empty bands): 21 s on 4 vCPUs (AMD EPYC).", "Together these used 16 vCPU-minutes."]}}